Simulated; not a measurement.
{"formula": "CoAlCr4S8", "space_group": "F-43m", "property": "lattice thermal conductivity", "of": {"temperature_K": 600}, "method": {"name": "the phonons' Boltzmann equation with three-phonon, four-phonon and isotope scattering but none by spins, and wave-like tunnelling between branches, on forces from r²SCAN", "program": "The DFT code, phono3py 4.13 and FourPhonon 1.3, with our own scripts for the force constants", "known_error": "Our test against measurement left out runs that failed such a check."}, "notes": ["The crystal is taken as perfectly ordered, and any mixing of its elements on one kind of site, as in a solid solution, would usually lower the conductivity, and greatly if their masses differ widely.", "An element's sites are numbered in the order in which the structure lists them.", "Wavevectors q are in the reciprocal axes of the conventional cell.", "The remaining notes are on the crystal's structure and ground state.", "r²SCAN's large moments can open a gap in a chalcogenide or pnictide of Fe, Co or Ni that is really a metal, as FeSe is, though a real gap may also be over twice as wide.", "r²SCAN can choose the wrong magnetic order, or give one to a crystal that really has none."], "caution": "Some of these results are doubtful; see the notes after them.", "structure": {"cell": {"a": 9.939}, "sites": [["Co", "4a", 0, 0, 0], ["Al", "4c", 0.25, 0.25, 0.25], ["Cr", "16e", 0.6282, 0.6282, 0.6282], ["S", "16e", 0.382, 0.382, 0.382], ["S", "16e", 0.8673, 0.8673, 0.8673]], "relaxed_in": "r²SCAN", "starting_structure": "a guess, made by putting other elements into another crystal's structure, and relaxing or resizing it with learned potentials"}, "values": {"conductivity_W_per_m_K": null}, "ground_state": {"method": "r²SCAN", "program": "dft", "energy_above_hull_meV_per_atom": 0, "magnetic_order": "antiferromagnetic"}, "notes_on_the_results": {"notes": ["The conductivity isn't settled, since the fitted force constants miss the cubic forces by 37.0%, where the limit is 25%. That is a failure of the fit, which in a magnet or a metal can come of the electrons changing their state as the atoms move.", "The solution itself came to 1.79 W/(m K), as a mean over directions. That and the figures below may be far off, and count as no values. The force constants were fitted to the forces in 28 randomly displaced supercells, with Born charges found by perturbation theory with PBEsol+U, on the crystal as relaxed in that, with a U of 3.32 eV on Co and 2.8 eV on Cr.", "The forces are those of the antiferromagnetic state that was calculated, at 0 K. Its spins then have less symmetry than the crystal, so the fit averages the force constants over their domains, and misses the harmonic forces by 7.3%. Heat that the spins carry is left out, and so is their scattering of phonons. That scattering would lower the lattice's part, above all where the spins are disordered. In our test at 300 K, MnF₂, MnO and MnTe, and NiO and Fe₂O₃ with a U, came out at 0.7 to 1.4 times their measured conductivities, but Cr₂O₃ at 3.4 times.", "The heat capacity is 2.28 MJ/(m³ K). In displacements as large as classical thermal motion's, the cubic forces are 25% of the harmonic ones. The strongest bonds set that figure, which says little of a loosely held atom. Over all the modes, most of which carry little heat, the phonons' widths are on average 3.4% of their frequencies, and would be 2.2% without four-phonon scattering. Four-phonon collisions make 8% of the scattering of those that carry the heat.", "Half of the heat is carried by phonons below 57 cm⁻¹, and nine tenths below 217, in a spectrum that reaches 439 and whose widest gap runs from 394 to 418. Half is carried by free paths of over 14 nm, in modes that hold 0.51% of the heat capacity. Half is carried by phonons that are faster than 3.2 km/s, and half by those that live longer than 2.8 ps. These medians follow whichever modes still carry the heat, so more scattering can raise them.", "By frequency, in steps of 25 cm⁻¹ from zero, the shares of the heat are 13, 33, 14, 13, 3, 3, 5, 3, 4 and 4%, with 5% above 250. By branch, counted from the lowest at each wavevector, the first 6 carry 20, 24, 30, 1, 1 and 1%, and the other 36 together 22%.", "These are the 8 modes with the largest shares of the heat on this mesh of 729 wavevectors, each with its number of equivalent wavevectors, its frequency, speed and lifetime, and their joint share: branch 3 at q = (1/9, 1/9, 1/9), ×8, 42 cm⁻¹, 6.4 km/s, 12 ps, 11.1%; branch 2 at q = (1/9, 1/9, 1/9), ×8, 21 cm⁻¹, 3.2 km/s, 28 ps, 6.4%; branch 1 at q = (1/9, 1/9, 1/9), ×8, 21 cm⁻¹, 3.2 km/s, 28 ps, 6.4%; branch 3 at q = (2/9, 0, 0), ×6, 47 cm⁻¹, 6.1 km/s, 8.9 ps, 5.4%; branch 3 at q = (1/3, 1/9, 1/9), ×24, 76 cm⁻¹, 5.5 km/s, 2.8 ps, 4.2%; branch 1 at q = (2/9, 0, 0), ×6, 25 cm⁻¹, 3.3 km/s, 15 ps, 2.7%; branch 2 at q = (2/9, 0, 0), ×6, 25 cm⁻¹, 3.3 km/s, 15 ps, 2.7%; branch 1 at q = (1/3, 1/9, 1/9), ×24, 41 cm⁻¹, 3.0 km/s, 6.0 ps, 2.6%. The modes nearest Γ also stand for the longer waves that the mesh misses, so their shares, and those of the lowest frequencies, depend on the mesh.", "It would be 8% higher without four-phonon scattering, 1% higher with one isotope of each element, and the same by relaxation times, which treat every collision as resisting the flow. Tunnelling between modes gives 18% of it, or 0.32 W/(m K), which is left out of the shares of the heat above. Our own correction for the longest sound waves, which phono3py's mesh samples poorly, gives 13% of the conductivity. In grains of 100 nm, whose walls scatter every phonon, it is 1.46 W/(m K), or 82% as much. That includes 0.32 W/(m K) of tunnelling, which was calculated again with the walls' scattering added to the modes' widths. Of the heat in those grains, tunnelling aside, half is carried below 74 cm⁻¹ and nine tenths below 234, and the lowest three branches carry 67%. Tunnelling isn't calculated again for the mean values without four-phonon scattering and with one isotope of each element, but is held at 0.32 W/(m K).", "By the fitted force constants, the lowest optical mode at Γ is 123 cm⁻¹, with 52% of its kinetic energy on Co, 27% on S (19% on S2) and 20% on Cr; and the lowest mode of the waves that double the cell, at L, is 72 cm⁻¹, moving the atoms mostly across the wavevector, with 43% of its kinetic energy on S (27% on S2 and 17% on S1), 42% on Cr and 14% on Co. A mode can be low because its atoms are heavy, so these shares needn't show which atom is held most loosely.", "A separate calculation of its harmonic spectrum, by frozen waves, found no imaginary mode at its own wavevectors.", "The remaining notes are on the crystal's structure and ground state.", "In its magnetic order, a distortion strains the crystal by up to 0.5% and shifts atoms by up to 0.06 Å, which is averaged out in the structure that is given."]}, "run_times": {"this_property": ["Drawing of randomly displaced supercells: 2 s on 4 vCPUs (AMD EPYC).", "r²SCAN single point, 32 runs (spin-polarised): from 63 s (84 atoms, 6 k-points) to 7.2 min (112 atoms, 2×2×2 k-mesh) on 16 vCPUs (AMD EPYC), summing to 2.0 h.", "PBEsol+U single point, 2 runs (28 atoms, 25 k-points, spin-polarised): 22 to 23 s each on 4 vCPUs (AMD EPYC).", "PBEsol+U single point, 2 runs (28 atoms, spin-polarised): 19 s (108 k-points) and 23 s (128 k-points) on 16 vCPUs (AMD EPYC).", "PBEsol+U search for the lowest filling of the orbitals (28 atoms, 4 k-points, spin-polarised, light settings): 38 s on 4 vCPUs (AMD EPYC).", "PBEsol+U relaxation (28 atoms, 32 k-points, spin-polarised, 6 steps): 22 s on 16 vCPUs (AMD EPYC).", "PBEsol+U single point with band energies, 2 runs (28 atoms, 108 k-points, spin-polarised): 22 s (bands at 8 k-points) and 40 s (bands at 36 k-points) on 16 vCPUs (AMD EPYC).", "PBEsol+U DFPT permittivity and Born charges with their ground state (28 atoms, 49 k-points, 128-point k-mesh for the field's response in a reduced basis, spin-polarised): 9.2 min on 32 vCPUs (AMD EPYC).", "phono3py and FourPhonon, phonon Boltzmann transport with three-phonon scattering and randomly sampled four-phonon processes, after a fit of force constants to given forces (14 atoms, 729 three-phonon q-points): 2.0 min on 16 vCPUs (AMD EPYC).", "Together these used 38 vCPU-hours."]}}